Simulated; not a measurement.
{"formula": "Ag5Zn3", "space_group": "P4/mmm", "property": "optical response and colour of a metal", "method": {"name": "r²SCAN", "program": "dft", "known_error": "In our tests on 21 metals, its reflectance near 633 nm missed the measured one by 4 percentage points in the median, but by 19 to 28 in copper, TiN and AuAl₂, and in an earlier test by 38 in VN."}, "notes": ["The spectrum is that of independent particles, without local fields or spin–orbit coupling. The free electrons' damping isn't calculated, but taken as 0.1 eV. The transitions between bands are smeared by 0.1 eV, and their lifetimes, which would smooth peaks and dips, are left out.", "A reflectance is a flat surface's at normal incidence, and the colour is that of its mirror reflection in daylight. They and ε are means over polarisations. The film is free-standing and has that mean ε, and the sunlight is AM1.5G. The sphere is far smaller than the wavelength, and a value for a range is a mean over photon energy. The dip is the lowest clear local minimum from 390 to 750 nm, and its place is only rough.", "r²SCAN puts the filled d bands of Ag too high, so any transitions from them begin too low, in a true metal by some tenths of an eV.", "The lowest plasmon is taken as the first energy at which ε₁ rises through zero with an ε₂ under 2, or under 5 if that zero is sharp."], "values": {"unscreened_plasma_energy_of_free_electrons_eV": 8.92, "least_unscreened_plasma_energy_over_polarisations_eV": 8.66, "polarisation_of_plasmon_and_onset": "none, as they are those of the mean ε", "lowest_plasmon_eV": null, "interband_onset_eV": null, "reflectance_percent": {"450 nm": 59, "550 nm": 80, "633 nm": 93, "650 nm": 94}, "permittivity_at_633_nm": {"ε1": -17, "ε2": 2.6}, "dip_in_reflectance": {"wavelength_nm": 420, "reflectance_percent": 55}, "interband_ε2": {"0.5 eV": 52, "0.75 eV": 17, "1 eV": 10, "1.25 eV": 4.4, "1.5 eV": 2.3, "2 eV": 1.8, "3 eV": 7.2, "5 eV": 3.5}, "plasmonic_quality_−ε1/ε2_at_633_nm": 6.4, "colour_CIELAB": {"L*": 92, "a*": 3, "b*": 17, "C*": 17}, "sunlight_absorbed_by_an_opaque_piece_percent": 13, "daylight_through_a_10_nm_film_percent": 49, "width_of_hyperbolic_range_eV": 0.0, "absorption_of_a_small_sphere_in_water_um2_per_um3": {"400 to 700 nm": 26, "700 to 1350 nm": 0.55}, "mean_interband_ε2_from_800_to_2500_nm": 13}, "structure": {"cell": {"a": 2.961, "c": 14.579}, "sites": [["Ag", "1a", 0, 0, 0], ["Ag", "2g", 0, 0, 0.2412], ["Ag", "2h", 0.5, 0.5, 0.3801], ["Zn", "1b", 0, 0, 0.5], ["Zn", "2h", 0.5, 0.5, 0.1217]], "relaxed_in": "r²SCAN", "starting_structure": "a calculated one from the Alexandria database"}, "ground_state": {"method": "r²SCAN", "program": "dft", "energy_above_hull_meV_per_atom": 14, "magnetic_order": "none"}, "notes_on_the_results": {"notes": ["The free electrons' plasma energy is 8.92 eV (9.0 across c and 8.7 along c). The mean ε₁ first rises through zero at 7.19 eV, but with an ε₂ of 2.3 that is too damped to count as a plasmon. With such a loss a zero counts only if its width is under a fifth of its energy, and this one's width is more than that energy. The mean ε has no plasmon up to 22 eV.", "Up to 8 eV, the mean ε₂ of the transitions between bands has a local peak of 7.4 at 3.1 eV. It is already over 1 at 0.3 eV, the lowest energy that is looked at, so no onset is given.", "At 633 nm, depending on the polarisation, it reflects 95% across c and 90% along c, a contrast of 5 points.", "The absorption of a small sphere of it in water has no strong, clear peak between 0.5 and 5 eV, but rises to 123 μm² per μm³ by 5 eV. The sphere's plasmon needs ε₁ near −3.5 and a small ε₂.", "From 7.08 eV to 7.44 eV, ε₁ is negative for one polarisation and positive for another. But to count as hyperbolic it has to be larger in size than ε₂ in both, and no such range is 0.05 eV wide. Within that stretch it comes nearest at 7.28 eV, where ε is 0.14 + 2.5i across c and −0.12 + 2.1i along c."]}, "run_times": {"this_property": ["r²SCAN single point with independent-particle optics (8 atoms, 484 k-points, 242-point k-mesh for the optics, 107 bands, k·p interpolation between the k-points): 99 s on 4 vCPUs (Intel Xeon)."]}}